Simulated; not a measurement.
{"formula": "Ni2VGa", "space_group": "Fm-3m", "property": "relaxed structure and ground state", "method": {"name": "OFR2", "program": "VASP 6.6.1", "in_general": "The crystal is relaxed with density functional theory in VASP, a plane-wave PAW code, using OFR2, a meta-GGA functional that takes the density's Laplacian in place of the orbitals' kinetic energy, with spin. DFT starts from a learned potential's guess (PET-MAD or PET-OMat) where that lies near the starting structure, and from the starting structure too where the guess goes far. A few collinear magnetic orders are tried wherever a moment survives, and the relaxation keeps the starting symmetry unless such an order lowers it. All this is at 0 K, for perfectly ordered crystals, without zero-point energy, spin–orbit coupling, a Hubbard U or long-range dispersion forces. VASP gives the energies, forces and stresses, and our own optimiser moves the atoms and the cell, with the stress corrected for the finite cutoff. In our tests 14 of 17 magnets with up to four atoms gave a result, for 4 to 38 core-hours each, and most larger ones hadn't after three hours on 16 CPUs. Its stress missed its energy's slope by enough to move the volumes of elemental H, Mn and Fe by 4 to 5%, and its forces on Zr were noisy by up to 0.08 eV/Å. Two elements that it doesn't take here converged in it to energies that seem too low by over 0.1 eV per atom, and a compound could do the same.", "caveats": ["In our tests this functional took one or more elements, which it isn't run on, to energies that seem too low by over 0.1 eV per atom. A compound could do the same."]}, "values": {"volume_Å3_per_atom": 11.73, "density_g_per_cm3": 8.43, "formation_energy_eV_per_atom": -0.299, "band_gap_eV": 0.0, "magnetic_order": "none"}, "structure": {"cell": {"a": 5.725}, "sites": [["Ni", "8c", 0.25, 0.25, 0.25], ["V", "4a", 0, 0, 0], ["Ga", "4b", 0.5, 0.5, 0.5]], "relaxed_in": "OFR2", "starting_structure": "a measured one from the Crystallography Open Database", "before_relaxation": {"space_group": "Fm-3m", "cell": {"a": 5.806}, "sites": [["Ni", "8c", 0.25, 0.25, 0.25], ["V", "4a", 0, 0, 0], ["Ga", "4b", 0.5, 0.5, 0.5]]}}, "measured": ["Measured at an unlisted temperature: a = 5.806 Å (Dopovidi Akademii Nauk Ukrains'koi RSR, page 1329, 1962; COD 1522462). The relaxed volume is 4.1% smaller."], "notes_on_the_results": {"notes": ["Relaxed Ni₂VGa: space group Fm-3m, 4 atoms in the primitive cell, 11.73 Å³ per atom, 8.43 g/cm³", "Neighbours: Ni has 4 V at 2.48 Å, 4 Ga at 2.48 Å and 6 Ni at 2.86 Å. V has 8 Ni at 2.48 Å and 6 Ga at 2.86 Å. Ga has 8 Ni at 2.48 Å and 6 V at 2.86 Å.", "Formation energy: −0.299 eV per atom, from ferromagnetic fcc Ni (space group Fm-3m), bcc V (space group Im-3m) and α-Ga (space group Cmce).", "Magnetism: no moments. No lower state came from starting with parallel or opposed spins.", "Band gap (OFR2): none, so it is a metal. The density of states at the Fermi level, averaged over about 0.1 eV, is 0.75 per eV per atom."]}, "run_times": {"this_calculation": ["VASP, OFR2 single point, 7 runs (light settings): from 56 s (4 atoms, 8×8×8 k-mesh) to 6.5 min (8 atoms, 256 k-points, spin-polarised) on 4 vCPUs (AMD EPYC), summing to 19 min.", "The learned potential PET-OMat, finite-difference Hessian to precondition DFT's relaxation, 2 runs (4 atoms): 8 to 10 s each on 4 vCPUs.", "VASP, OFR2 relaxation (4 atoms, 432 k-points, 3 steps): 4.3 min on 4 vCPUs (AMD EPYC).", "VASP, OFR2 relaxation (4 atoms, 13×13×13 k-mesh, 3 steps): 4.0 min on 16 vCPUs (AMD EPYC).", "VASP, OFR2 single point with band energies (4 atoms, 1,024 k-points, bands at 96 k-points): 2.8 min on 4 vCPUs (AMD EPYC).", "Together these used 2.8 vCPU-hours."]}}